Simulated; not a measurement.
{"formula": "TaRh3", "space_group": "Pm-3m", "property": "relaxed structure and ground state", "method": {"name": "PBE", "program": "dft", "in_general": "The crystal is relaxed with density functional theory in a plane-wave PAW code, using PBE, a GGA functional, with spin. DFT starts from a learned potential's guess (PET-MAD or PET-OMat) where that lies near the starting structure, and from the starting structure too where the guess goes far. A few collinear magnetic orders are tried wherever a moment survives, and the relaxation keeps the starting symmetry unless such an order lowers it. All this is at 0 K, for perfectly ordered crystals, without zero-point energy, spin–orbit coupling, a Hubbard U or long-range dispersion forces."}, "values": {"volume_Å3_per_atom": 14.73, "density_g_per_cm3": 13.8, "formation_energy_eV_per_atom": -0.61, "band_gap_eV": 0.0, "magnetic_order": "none"}, "structure": {"cell": {"a": 3.892}, "sites": [["Ta", "1a", 0, 0, 0], ["Rh", "3c", 0, 0.5, 0.5]], "relaxed_in": "PBE", "starting_structure": "a measured one from the Crystallography Open Database", "before_relaxation": {"space_group": "Pm-3m", "cell": {"a": 3.86}, "sites": [["Ta", "1a", 0, 0, 0], ["Rh", "3c", 0, 0.5, 0.5]]}}, "measured": ["Measured at an unlisted temperature: a = 3.860 Å (Transactions of the American Institute of Mining, Metallurgical and Petroleum Engineers 215, 976, 1959; COD 1537859). The relaxed volume is 2.5% larger."], "notes_on_the_results": {"notes": ["Relaxed TaRh₃: space group Pm-3m, 4 atoms in the primitive cell, 14.73 Å³ per atom, 13.80 g/cm³", "Neighbours: Ta has 12 Rh at 2.75 Å [cuboctahedron]. Rh has 4 Ta at 2.75 Å and 8 Rh at 2.75 Å [cuboctahedron]. The shortest Ta–Ta distance is 3.89 Å.", "Formation energy: −0.610 eV per atom, from bcc Ta (space group Im-3m) and fcc Rh (space group Fm-3m).", "Magnetism: no moments. No lower state came from starting with parallel spins.", "Band gap (PBE): none, so it is a metal. The density of states at the Fermi level, averaged over about 0.1 eV, is 0.53 per eV per atom."]}, "run_times": {"this_calculation": ["PBE single point, 4 runs (4 atoms): from 4 s (256 k-points, spin-polarised) to 4 s (9×9×9 k-mesh, spin-polarised, light settings) on 4 vCPUs, summing to 16 s.", "PBE relaxation, 2 runs (4 atoms, 5 steps): 6 s (686 k-points) and 11 s (3,456 k-points) on 4 vCPUs.", "PBE single point with band energies (4 atoms, 686 k-points, bands at 140 k-points): 8 s on 4 vCPUs (Intel Xeon).", "Together these used 2.7 vCPU-minutes."]}}